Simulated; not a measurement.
{"formula": "MgAl2TeSe3", "space_group": "P1", "property": "Bader charges", "method": {"name": "r²SCAN+rVV10, with Bader's analysis of the density", "program": "our DFT code", "known_error": "In our tests on over 100 crystals, our DFT code's and VASP's mean charges of an element differed by 0.01 e in the median, and by about 0.3 e at most, in perchlorates, where our DFT code's match a calculation with all the electrons."}, "notes": ["A Bader charge is not an oxidation state: in a salt it's usually smaller, and in an alloy it also counts how the atoms share the space.", "Our own script averages the atoms' charges, and gives any maximum of the density on a bond between two like atoms of a non-metal or metalloid to those atoms.", "The values leave out spin–orbit coupling.", "The remaining notes are on the crystal's structure and ground state.", "The gap in r²SCAN+rVV10 is typically 20 to 30% too narrow, by our tests."], "values": {"mean_charges_e": {"Mg": 1.64, "Al": 2.18, "Te": -1.4, "Se": -1.53}, "mean_basin_volumes_Å3": {"Mg": 7.1, "Al": 6.7, "Te": 47.6, "Se": 40.1}}, "structure": {"cell": {"a": 5.813, "b": 5.918, "c": 6.777, "alpha": 114.17, "beta": 114.57, "gamma": 91.13}, "sites": [["Mg", "1a", 0, 0, 0], ["Al", "1a", 0.2155, 0.739, 0.4786], ["Al", "1a", 0.4734, 0.5148, 0.9916], ["Te", "1a", 0.5923, 0.1392, 0.7078], ["Se", "1a", 0.1052, 0.6082, 0.7261], ["Se", "1a", 0.372, 0.4054, 0.2553], ["Se", "1a", 0.8476, 0.8663, 0.2523]], "relaxed_in": "r²SCAN+rVV10", "starting_structure": "a calculated one from the Open Quantum Materials Database"}, "ground_state": {"method": "r²SCAN+rVV10", "program": "our DFT code", "energy_above_hull_meV_per_atom": 11, "magnetic_order": "none"}, "run_times": {"this_property": ["Our DFT code, r²SCAN+rVV10 single point with Bader charges (7 atoms, 252 k-points): 15 s on 16 vCPUs (AMD EPYC)."]}}